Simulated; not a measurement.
{"formula": "LiSr2(CN2)I3", "space_group": "Fd-3m", "property": "effective masses", "method": {"name": "r²SCAN without spin–orbit coupling or phonons, as the bare bands' conductivity masses, averaged over each edge's carriers at 300 K", "program": "The DFT code and BoltzTraP2 26.3.1", "known_error": "We have no test on bands as narrow as its holes', whose masses depend strongly on the functional, and whose real carriers often hop as small polarons, while in our tests the electrons' masses of 12 semiconductors were 8% off HSE06's."}, "notes": ["The distance to the next band is the least at one k-point, among the states within 0.1 eV of the edge.", "Spin–orbit coupling on its heavy atoms can change the masses markedly.", "Spin–orbit coupling splits a degenerate valence top, and in our tests on nine cubic crystals made the holes' density-of-states mass 1.8 times lighter.", "The remaining notes are on the crystal's structure and ground state.", "The gap in r²SCAN is typically 20 to 30% too narrow, by our tests.", "With spin–orbit coupling a gap in r²SCAN is usually too narrow, so it needn't be nearer the real one than the gap without."], "caution": "Some of these results are doubtful; see the notes after them.", "values": {"electron_mass_mₑ": 0.66, "electron_density_of_states_mass_mₑ": 1.0, "effective_density_of_conduction_states_at_300_K_per_cm3": 2.6e+19, "conduction_bottom_at": "Γ", "distance_to_the_next_conduction_band_eV": 0.0, "hole_mass_mₑ": 3.8, "hole_density_of_states_mass_mₑ": 7.6, "effective_density_of_valence_states_at_300_K_per_cm3": 5.3e+20, "valence_top_at": "X", "distance_to_the_next_valence_band_eV": 0.0}, "structure": {"origin_choice": 2, "cell": {"a": 15.328}, "sites": [["Li", "16c", 0, 0, 0], ["Sr", "32e", 0.283, 0.283, 0.283], ["C", "16d", 0.5, 0.5, 0.5], ["N", "32e", 0.4536, 0.4536, 0.4536], ["I", "48f", 0.3235, 0.125, 0.125]], "relaxed_in": "r²SCAN", "starting_structure": "a measured one from the Crystallography Open Database"}, "ground_state": {"method": "r²SCAN", "program": "dft", "energy_above_hull_meV_per_atom": 0, "magnetic_order": "none"}, "notes_on_the_results": {"notes": ["Two bands meet at the conduction bottom, to within 5 meV.", "Two bands meet at the valence top, to within 5 meV.", "With spin–orbit coupling the valence top is at Γ, so the holes' masses may differ from these.", "The remaining notes are on the crystal's structure and ground state.", "The ground state's band edges weren't searched for again with spin–orbit coupling, so its gap with that may be too wide."]}, "run_times": {"this_property": ["r²SCAN single point with band energies, 6 runs (36 atoms, 16 k-points): from 11 s (bands at 8 k-points) to 3.6 min (bands at 320 k-points) on 16 vCPUs (AMD EPYC), summing to 7.8 min.", "BoltzTraP2, band interpolation and Boltzmann transport (36 atoms, 18 bands, 111 irreducible k-points): 7 s on 4 vCPUs (AMD EPYC).", "Together these used 2.1 vCPU-hours."]}}